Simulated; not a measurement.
{"formula": "KNa2CrH6", "space_group": "P2_1/c", "property": "refractive index and optical absorption", "method": {"name": "r²SCAN by independent particles, moved to HSE06's gap, without excitons, local fields, phonons or spin–orbit coupling", "program": "dft", "known_error": "We have no test on magnets, and in our tests on 54 other crystals with direct gaps over 1.2 eV, it missed the refractive index measured below the gap by 3% on average."}, "notes": ["In a magnet one shift for all transitions is crude, and those within an ion's own shell, which colour many such crystals, are missing.", "HSE06 can open a false gap in a magnetic chalcogenide, pnictide or intermetallic compound of V, Cr, Fe, Co or Ni that is really a metal, or make a real gap far too wide: in one of our tests three times the measured one.", "The onsets share the error of HSE06's gap. In our tests on 44 magnetic insulators of 3d metals, HSE06 missed the measured gap, mostly an edge of absorption, by 0.7 eV on average, and was usually too wide.", "The remaining notes are on the crystal's structure and ground state.", "r²SCAN can choose the wrong magnetic order, or give one to a crystal that really has none."], "caution": "The crystal's structure or ground state is in some doubt; see the notes after the results.", "values": {"refractive_index_at_long_wavelengths": 1.74, "electronic_permittivity": 3.04, "refractive_index_at_589_nm": 1.79, "birefringence_at_long_wavelengths": 0.002, "birefringence_at_589_nm": 0.002, "abbe_number": 21, "onset_of_direct_absorption_at_1_per_μm_eV": 4.6, "onset_above_band_gap_eV": 0.5, "onset_of_direct_absorption_at_10_per_μm_eV": 5.13, "direct_absorption_at_589_nm_per_μm": 0, "efficiency_of_an_ideal_solar_cell_0.5_μm_thick_by_direct_absorption_percent": 0.0}, "structure": {"cell": {"a": 5.475, "b": 5.891, "c": 9.642, "beta": 124.41}, "sites": [["K", "2a", 0, 0, 0], ["Na", "4e", 0.2192, 0.0089, 0.7206], ["Cr", "2d", 0.5, 0, 0.5], ["H", "4e", 0.2219, 0.1428, 0.4933], ["H", "4e", 0.232, 0.6929, 0.8585], ["H", "4e", 0.4561, 0.1589, 0.335]], "relaxed_in": "r²SCAN", "starting_structure": "a calculated one from the Alexandria database"}, "ground_state": {"method": "r²SCAN", "program": "dft", "energy_above_hull_meV_per_atom": 36, "magnetic_order": "ferromagnetic"}, "notes_on_the_results": {"notes": ["Every transition is moved up by 0.84 eV, which makes the least direct gap 4.10 eV, as in HSE06. That is also its band gap.", "The transition across r²SCAN's least direct gap, at Γ, is weak: its Kane energy 2|p|²/m is 0.01 eV, as a mean over polarisations. The first transition at that point whose mean Kane energy is 1 eV or more lies 1.00 eV higher.", "Direct absorption that is under 1 per μm, but can still matter in a thick piece, begins at the least direct gap of 4.10 eV.", "Some polarisation reaches 1 per μm at 4.58 eV, and at 4.66 eV all of them do, a spread of 0.08 eV. The first polarisation lies nearly perpendicular to the ab plane and the last along a, 86° apart.", "Up to 11 eV, the mean ε₂, smoothed by 0.1 eV, has peaks of 5.3 at 5.8 eV, 4.0 at 7.1 eV and 3.3 at 9.0 eV.", "The remaining notes are on the crystal's structure and ground state.", "Without a U, the gap in r²SCAN of a compound with moments on an open d shell can be several times too narrow."]}, "run_times": {"this_property": ["HSE06 single point with band energies (20 atoms, 36 k-points, bands at 9 k-points, spin-polarised): 27 s on 16 vCPUs (Intel Xeon).", "r²SCAN single point with independent-particle optics (20 atoms, 192 k-points, 117 bands, k·p interpolation between the k-points, spin-polarised): 62 s on 16 vCPUs (Intel Xeon).", "r²SCAN single point with independent-particle optics (20 atoms, 192 k-points, 1 k-point for the optics, 41 empty bands, spin-polarised): 47 s on 16 vCPUs (Intel Xeon).", "Together these used 36 vCPU-minutes."]}}